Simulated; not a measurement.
{"material": "amorphous Ta₅₂Al₄₈ oxide", "family": "optical oxide films and glasses", "design": {"base": "Ta", "second": "Al", "second_percent": 48, "third": null, "third_percent": 0, "fourth": null, "fourth_percent": 0}, "nominal_atomic_percent": {"Al": 15.89, "O": 66.89, "Ta": 17.22}, "method": "One cell of this glass, which learned potentials quenched from the melt and DFT then relaxed. One cell's values scatter about the glass's. Springs kept the hot anions from pairing. So fast a quench leaves more disorder than a real glass has, and the composition may really crystallise or unmix. VASP then calculated the cells in r²SCAN+rVV10 at one k-point, without spin. A cell counts as relaxed if no force is over 0.15 eV/Å. A learned potential proposes how the ions follow a strain or a field, and directions in which it slides are pinned. That can leave one cell's modulus a fifth too high. The moduli are Voigt's averages, an upper bound. Neighbours are counted within 1.32 times the cation's usual distance to its three nearest anions, and their means are over the cations. The mean bond length averages each kind of bond's median. The formation energy is from the elements' crystals and molecules, whose runs had their own cutoff and k-meshes, with no correction. The electrons' responses are plain r²SCAN's. The spectrum is of independent electrons on a finer mesh, with the empty bands raised by HSE06's shift. Tauc's line is fitted where α is 30,000 to 200,000 per cm, and no gap is given where it ends well below the cells' lowest transitions. The index is at 633 nm, from ε∞ in a finite field, with that spectrum's dispersion.", "check_against_measurements": {"summary": "Against measurements on dense films and bulk glasses of oxides and oxynitrides, this method's mean error, and its root-mean-square error in a change, were: density 1% low and 5% (45 cases); Young's modulus 18% low and 21% (29 cases); index 1% high and 3% (34 cases); dielectric constant κ 3% low and 37% (76 cases); Tauc gap 13% low and 23% (31 cases, and 1 with no value). Over amorphous materials of all sorts, they were 1% high and 2% for 50 bond lengths, and 1% high and 13% for 53 coordination numbers. No formation energy or thermal conductivity was compared.", "properties": {"density": {"bar": "met", "least_change_taken_as_resolved": "12%"}, "Young's modulus": {"bar": "missed, with an error in a change of 21% (23% among films), against a bar of 11% and 64% for predicting no change", "least_change_taken_as_resolved": "26%"}, "refractive index": {"bar": "missed, with an error in a change of 4.1% among films, against a bar of 3.5% and 19% for predicting no change", "least_change_taken_as_resolved": "7%"}, "dielectric constant κ": {"bar": "missed, with an error in a change of 37% (45% among films), against a bar of 15% and 90% for predicting no change", "least_change_taken_as_resolved": "57%"}, "Tauc gap": {"bar": "missed, with an error in a change of 23%, against a bar of 9% and 39% for predicting no change", "least_change_taken_as_resolved": "26%"}, "mean bond length": {"bar": "missed, with an error in a change of 2.7% among films, against a bar of 2% and 22% for predicting no change", "least_change_taken_as_resolved": "4%"}, "mean coordination number": {"bar": "missed, with an error in a change of 13% (15% among films), against a bar of 10% and 69% for predicting no change", "least_change_taken_as_resolved": "17%"}}}, "atoms_in_the_cell": {"Al": 16, "O": 69, "Ta": 18}, "density_g_per_cm3": 6.073, "youngs_modulus_gpa": 128.093, "mean_coordination": 5.294, "mean_bond_length_angstrom": 1.914, "formation_energy_ev_per_atom": -3.089, "static_dielectric_constant": 12.751, "refractive_index": 1.919, "tauc_gap_ev": 5.012, "bulk_modulus_gpa": 81.891, "shear_modulus_gpa": 51.679, "electronic_dielectric_constant": 3.565, "hse06_gap_between_levels_at_gamma_ev": 4.741, "failures": [], "structure_from_the_learned_potential": {"cubic_cell_side_angstrom": 11.005, "positions_angstrom": {"Al": [[6.176, 8.714, 4.386], [1.709, 9.603, 9.427], [6.855, 9.963, 6.994], [7.213, 2.433, 7.493], [6.959, 3.698, 5.04], [2.83, 8.995, 4.087], [10.668, 9.981, 0.664], [0.425, 7.177, 5.536], [0.74, 3.746, 10.959], [6.983, 3.203, 10.199], [2.054, 0.905, 0.128], [0.473, 1.728, 8.391], [10.168, 9.881, 7.453], [7.128, 5.838, 3.147], [2.436, 5.948, 1.271], [2.996, 0.772, 7.925]], "O": [[8.969, 2.017, 2.823], [6.597, 6.154, 1.319], [2.038, 7.508, 4.705], [6.864, 4.097, 3.2], [5.916, 5.462, 7.856], [7.02, 5.551, 5.216], [8.287, 2.577, 8.918], [3.378, 2.553, 7.935], [1.321, 10.147, 0.066], [6.872, 0.803, 6.938], [10.649, 10.949, 3.514], [1.429, 0.939, 6.958], [5.946, 2.889, 8.737], [1.426, 1.115, 1.764], [4.434, 0.8, 3.728], [0.02, 5.357, 8.442], [10.137, 0.544, 8.638], [1.615, 7.022, 7.006], [6.098, 7.231, 3.35], [6.8, 2.017, 4.281], [6.336, 0.77, 1.916], [2.192, 2.762, 10.923], [10.937, 2.931, 7.212], [3.375, 4.492, 1.649], [4.307, 8.358, 4.928], [5.666, 3.065, 6.248], [5.658, 9.388, 2.657], [10.101, 0.663, 0.769], [7.659, 7.466, 9.022], [8.068, 9.122, 4.111], [4.004, 5.333, 6.081], [6.019, 9.56, 8.64], [5.901, 3.079, 0.737], [10.889, 5.443, 5.603], [8.863, 6.031, 2.968], [4.664, 9.459, 0.306], [6.738, 8.183, 6.249], [3.708, 7.132, 1.581], [4.072, 0.588, 6.537], [2.434, 7.887, 9.693], [7.233, 8.518, 0.367], [2.919, 5.192, 8.324], [1.512, 5.394, 10.734], [1.884, 10.256, 4.884], [10.123, 8.897, 1.95], [3.846, 1.126, 0.654], [8.435, 9.669, 7.82], [5.329, 7.208, 10.375], [9.389, 6.578, 0.356], [7.494, 4.842, 10.027], [10.106, 10.886, 5.897], [8.282, 3.477, 6.343], [8.826, 5.972, 7.349], [4.229, 7.735, 7.702], [7.741, 0.201, 10.141], [0.002, 3.482, 1.52], [10.82, 2.707, 9.871], [4.349, 4.232, 9.936], [3.086, 9.779, 2.562], [10.31, 8.526, 6.08], [0.529, 9.272, 8.276], [10.644, 7.664, 3.944], [3.332, 10.158, 8.816], [8.2, 2.555, 0.434], [0.92, 6.325, 2.046], [6.12, 10.273, 5.303], [1.787, 0.905, 9.334], [9.694, 9.304, 10.346], [0.666, 2.222, 4.199]], "Ta": [[5.424, 7.83, 1.418], [4.526, 8.668, 9.423], [10.038, 4.512, 6.92], [3.995, 3.273, 0.423], [10.887, 1.856, 2.453], [7.231, 2.343, 2.256], [7.957, 9.366, 9.764], [7.123, 6.448, 6.905], [0.74, 0.632, 5.224], [4.5, 3.995, 7.888], [5.434, 1.037, 5.38], [9.828, 9.377, 4.314], [3.427, 7.054, 6.152], [10.198, 6.964, 2.099], [1.614, 6.267, 8.877], [9.241, 1.426, 10.136], [4.524, 10.874, 2.038], [7.612, 6.506, 10.686]]}}, "structure_relaxed_by_dft": {"cubic_cell_side_angstrom": 10.943, "positions_angstrom": {"Al": [[6.136, 8.675, 4.367], [1.701, 9.627, 9.391], [6.812, 9.912, 6.954], [7.145, 2.425, 7.452], [6.908, 3.683, 5.017], [2.792, 8.935, 4.048], [10.615, 9.941, 0.731], [0.419, 7.102, 5.485], [0.729, 3.768, 10.821], [6.945, 3.144, 10.138], [2.041, 0.922, 0.146], [0.462, 1.68, 8.324], [10.139, 9.768, 7.412], [7.084, 5.78, 3.151], [2.431, 5.914, 1.277], [2.992, 0.776, 7.886]], "O": [[8.94, 2.106, 2.819], [6.561, 6.083, 1.322], [2.016, 7.438, 4.641], [6.722, 4.062, 3.188], [5.93, 5.389, 7.809], [6.99, 5.533, 5.174], [8.24, 2.539, 8.86], [3.297, 2.569, 7.934], [1.327, 10.088, 0.129], [6.83, 0.793, 6.906], [10.586, 0.015, 3.487], [1.425, 0.857, 6.945], [5.879, 2.852, 8.704], [1.46, 1.183, 1.777], [4.397, 0.856, 3.667], [0.038, 5.264, 8.411], [10.086, 0.484, 8.581], [1.603, 6.98, 6.937], [6.102, 7.204, 3.327], [6.801, 1.989, 4.27], [6.332, 0.743, 1.897], [2.176, 2.769, 10.782], [10.868, 2.834, 7.099], [3.331, 4.443, 1.681], [4.276, 8.296, 4.873], [5.627, 3.039, 6.219], [5.628, 9.35, 2.654], [10.064, 0.691, 0.798], [7.61, 7.41, 8.938], [8.019, 9.105, 4.104], [3.978, 5.233, 6.05], [5.988, 9.491, 8.586], [5.874, 3.057, 0.728], [10.877, 5.353, 5.552], [8.819, 5.873, 2.936], [4.645, 9.408, 0.301], [6.702, 8.147, 6.197], [3.702, 7.09, 1.582], [4.021, 0.627, 6.48], [2.479, 7.894, 9.669], [7.182, 8.47, 0.377], [2.913, 5.277, 8.305], [1.511, 5.416, 10.668], [1.827, 10.178, 4.842], [10.073, 8.855, 2.017], [3.837, 1.132, 0.602], [8.4, 9.591, 7.77], [5.335, 7.132, 10.311], [9.321, 6.584, 0.346], [7.491, 4.772, 9.967], [10.043, 10.816, 5.866], [8.221, 3.466, 6.318], [8.852, 5.988, 7.245], [4.223, 7.683, 7.631], [7.648, 0.208, 10.071], [0.008, 3.534, 1.455], [10.759, 2.674, 9.77], [4.324, 4.286, 9.894], [3.061, 9.732, 2.534], [10.295, 8.478, 6.038], [0.488, 9.07, 8.335], [10.502, 7.55, 3.946], [3.339, 10.11, 8.733], [8.167, 2.521, 0.428], [0.922, 6.283, 2.053], [6.051, 10.219, 5.275], [1.743, 0.813, 9.303], [9.626, 9.297, 10.351], [0.673, 2.281, 4.194]], "Ta": [[5.427, 7.779, 1.43], [4.486, 8.604, 9.386], [10.001, 4.455, 6.874], [3.961, 3.271, 0.411], [10.845, 1.937, 2.442], [7.181, 2.345, 2.242], [7.905, 9.314, 9.708], [7.118, 6.432, 6.884], [0.719, 0.661, 5.191], [4.441, 4.01, 7.855], [5.393, 1.05, 5.333], [9.786, 9.337, 4.264], [3.413, 6.979, 6.098], [10.128, 6.88, 2.105], [1.566, 6.326, 8.834], [9.192, 1.382, 10.084], [4.503, 10.818, 2.001], [7.537, 6.445, 10.607]]}}, "run_times": ["melt and quench on the learned potential PET-MAD-S 1.6 (with VASP's single points, to correct its pressure), 6 runs (102 to 103 atoms): 5,646 to 7,808 s each on 4 vCPUs (AMD EPYC).", "r²SCAN+rVV10 relaxation in VASP, 6 runs (102 to 103 atoms): 384 to 3,639 s each on 16 vCPUs (AMD EPYC, Intel Xeon).", "r²SCAN response to a field in VASP, 4 runs (102 to 103 atoms): 899 to 1,480 s each on 16 vCPUs (AMD EPYC, Intel Xeon).", "r²SCAN+rVV10 force constants in VASP, 4 runs (102 to 103 atoms): 444 to 668 s each on 16 vCPUs (AMD EPYC, Intel Xeon).", "r²SCAN+rVV10 elastic constants in VASP, 6 runs (102 to 103 atoms): 708 to 1,520 s each on 16 vCPUs (AMD EPYC, Intel Xeon).", "HSE06 levels in VASP, 4 runs (102 to 103 atoms): 190 to 359 s each on 16 vCPUs (Intel Xeon).", "r²SCAN optical spectrum in VASP, 4 runs (102 to 103 atoms): 437 to 1,013 s each on 16 vCPUs (AMD EPYC, Intel Xeon)."]}